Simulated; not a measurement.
{"formula": "Ba3Au2Bi2", "space_group": "C2/m", "property": "orbital make-up of the electronic states", "method": {"name": "r²SCAN+rVV10, with Löwdin's projections of the states", "program": "our DFT code", "known_error": "In our tests on 61 crystals, our DFT code and VASP agreed within 0.05 eV on a centre and 1 point on a share nine times in ten, but another choice of orbitals often changes a share by 10 to 60% of itself, and typically moves a centre by 0.1 eV, or by 0.3 for an early metal's d and 0.7 for a metal's p."}, "notes": ["Our DFT code projects the states on free atoms' orbitals, made orthogonal by Löwdin's method, and our own script averages over energy, so counts and shares are approximate.", "A shell's centre is the mean energy of the middle 80% of its filled states, over all its element's atoms, and its marks are the means around their 10% and 90% points. Its count includes its share of the bonds, so a formally empty shell has one too.", "Energies are from the Fermi level, and states are counted down to −12 eV, or −17 for Ba 5p, Bi 6s and Bi 6p. A shell may have gaps between its marks, so its centre is a mean and needn't be a level. Weight in a distant band can pull a mark far out, and the centre too.", "Densities of states are of both spins, and are converged to about 5%, except beside narrow peaks and in dips. Those at the Fermi level are averaged over about 0.1 eV, so beside a steep edge they take in its tail.", "The rest of the states lies in shells that aren't named, such as most elements' outer s, or in no orbital, as between the atoms. Most metals' empty p shells aren't projected on, so their neighbours' counts and shares take in part of that weight.", "The empty d shell of Ba is projected on for the shares, and not for the counts.", "The d shell of Ba is wide enough to take in part of the neighbours' states, so its weight at the Fermi level can be too high.", "These states are calculated without spin–orbit coupling, which would split Au 5d, Ba 5p and Bi 6p."], "structure": {"cell": {"a": 12.293, "b": 4.967, "c": 8.559, "beta": 109.5}, "sites": [["Ba", "2a", 0, 0, 0], ["Ba", "4i", 0.1714, 0, 0.6571], ["Au", "4i", 0.3032, 0, 0.0564], ["Bi", "4i", 0.4611, 0, 0.6657]], "relaxed_in": "r²SCAN+rVV10", "starting_structure": "a calculated one from the Alexandria database"}, "values": {"filled_shells": {"Ba 5p": {"electrons_per_atom": 6.0, "centre_eV": -14.03, "lower_mark_eV": -14.3, "upper_mark_eV": -13.7}, "Au 5d": {"electrons_per_atom": 9.8, "centre_eV": -4.31, "lower_mark_eV": -5.3, "upper_mark_eV": -3.2}, "Bi 6s": {"electrons_per_atom": 1.9, "centre_eV": -10.6, "lower_mark_eV": -11.7, "upper_mark_eV": -9.0}, "Bi 6p": {"electrons_per_atom": 4.4, "centre_eV": -2.0, "lower_mark_eV": -4.3, "upper_mark_eV": -0.8}}, "states_at_the_fermi_level_per_eV_per_atom": 0.48, "mean_states_per_eV_per_atom_in_ranges_from_the_fermi_level": {"−1.5 to 0 eV": 0.49, "−0.3 to 0 eV": 0.37, "0 to 0.3 eV": 0.62, "0 to 1.5 eV": 0.57}, "shares_at_the_fermi_level_percent": {"Bi 6p": 39, "Ba 5d": 38, "Au 5d": 3, "Bi 6s": 2, "the rest": 18}, "states_at_the_fermi_level_per_eV_per_atom_of_its_element": {"Ba 5d": 0.43, "Au 5d": 0.05, "Bi 6s": 0.036, "Bi 6p": 0.67}}, "ground_state": {"method": "r²SCAN+rVV10", "program": "our DFT code", "energy_above_hull_meV_per_atom": 78, "magnetic_order": "none"}, "notes_on_the_results": {"notes": ["Within 1.5 eV of the Fermi level the density of states, per eV and atom and averaged over about 0.1 eV, is highest (1.01) at +1.05 eV. Within 1.5 eV of the Fermi level it is lowest (0.18) at +0.60 eV."]}, "run_times": {"this_property": ["Our DFT code, r²SCAN+rVV10 single point with density of states, 2 runs (7 atoms, 320 k-points, 1,800-point k-mesh for the density of states): 41 to 52 s each on 16 vCPUs (AMD EPYC).", "Of these, the runs added for the analysis of the shells (methods run: r²SCAN+rVV10) used 14 vCPU-minutes.", "Of these, the runs added for the analysis of the Fermi level (methods run: r²SCAN+rVV10) used 11 vCPU-minutes.", "A calculation may also rest on runs that weren't added for it."]}}